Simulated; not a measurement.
{"formula": "Tm2Cr2C3", "space_group": "C2/m", "property": "magnetic moments under pressure", "method": {"name": "r²SCAN, from cells of slightly less and more volume with the shape and atoms relaxed, at 0 K", "program": "our DFT code", "known_error": "In our tests of r²SCAN on three strongly magnetic metals, the net moment's fall with pressure was within 12% of the measured one in two of them, but three times too small in YFe₂, and in 29 crystals whose d ln m/d ln V was 1 or more, another meta-GGA found no magnetic order in half, and typically differed by a factor of two in the rest; none of those tests used our PAW files with 4f in the core."}, "notes": ["The remaining notes are on the crystal's structure and ground state.", "Tm is calculated as trivalent, with its 4f electrons held in the core, so their moment and levels are left out. Its PAW file is pslibrary's, regenerated with an added f projector that was set by agreement with VASP.", "r²SCAN can give a metal moments that are too large, or that the real one lacks, and can choose the wrong order."], "values": {"log_moment_slope_with_log_volume": 4.78, "hydrostatic_bulk_modulus_GPa": 163}, "structure": {"cell": {"a": 10.384, "b": 3.335, "c": 5.453, "beta": 106.21}, "sites": [["Tm", "4i", 0.3923, 0, 0.6839], ["Cr", "4i", 0.1551, 0, 0.8857], ["C", "2a", 0, 0, 0], ["C", "4i", 0.2834, 0, 0.2338]], "relaxed_in": "r²SCAN", "starting_structure": "a calculated one from the Materials Project"}, "ground_state": {"method": "r²SCAN", "program": "our DFT code", "energy_above_hull_meV_per_atom": 0, "magnetic_order_without_4f_moments": "antiferromagnetic"}, "notes_on_the_results": {"notes": ["With 2% less and more volume (steps of 0.02 in ln V), and the shape and atoms relaxed, in the same magnetic order, the pressure changes by +3.41 and −3.13 GPa, which is a bulk modulus of 163 GPa. Each 1% of volume changes a by 0.35%, b by 0.36% and c by 0.29%, and the angles too.", "The integral of the spin density's size, which is 0.32 μB per atom, changes by −9.67% when squeezed and by +9.46% when stretched, so d ln m/d ln V is 4.78."]}, "run_times": {"this_property": ["Our DFT code, r²SCAN relaxation in a fixed cell, 7 runs (14 atoms, 486 k-points, spin-polarised): from 23 s (1 step) to 64 s (4 steps) on 16 vCPUs (AMD EPYC), summing to 4.9 min."]}}